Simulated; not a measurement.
{"material": "ZrOs₂ on SiGe(001)", "family": "metallic compounds on silicon and germanium", "design": {"semiconductor": "SiGe", "face": "(001)", "contact": "ZrOs2"}, "name": "ZrOs₂ on SiGe(001)", "semiconductor": "SiGe", "semiconductor_face": "(001)", "contact": "ZrOs2", "contact_structure": "relaxed from COD 1539255", "contact_space_group": "P6_3/mmc", "spin": "none, so any magnetic order is left out", "terminating_element": null, "segregated_element": null, "method": "Periodic cells of alternating semiconductor and contact, each with two interfaces and its own orientation of the contact, which takes the strain. The learned potential PET-MAD chose each cell's endings and arrangement. Our DFT code then relaxed all but the semiconductor's middle in r²SCAN (PAW, 480 eV). A barrier joins r²SCAN's Fermi level to the bulk's HSE06 band edges through the electrostatic potential in that middle, with spin–orbit coupling in the valence edge. It and the interface energy are means of the cell's two interfaces. The interface energy is against the bulk semiconductor and the strained contact, whose strain energy is the learned potential's, at the chemical potentials given, which are in the middle of any range that is left free, and against the pure element for any added atoms. That with no reservoir has each cell at the potentials that favour it least, of those that the two crystals allow. A relaxation has settled once its forces are under 0.12 eV/Å and the next step promises under 0.03 eV, or once they are under 0.35 eV/Å and two steps have gained under 0.03 eV.", "check_against_measurements": {"summary": "This method failed its comparison with measurements on such contacts. Against published barriers of 12 compound contacts on Si and Ge, half of them sputtered nitrides and most with one reading, it was 0.30 eV off (root mean square). The difference between two contacts was 0.36 eV off, which is worse than the 0.26 eV of predicting none, and had the right sign in only 7 of 18 pairs that differ by 0.2 eV or more. Three of the nitrides, including the worst miss, had an amorphous layer at the interface, which the calculation lacks, but it fails without them too. SiGe and interface energies are unchecked. So these values are this method's, and aren't known to be a real contact's.", "properties": {}}, "notes": ["every interface is clean and at 0 K; the search lets the outer 3 to 4 Å of each crystal mix, which for a reactive metal can take up most or all of the contact, as that may be only 11 Å thick", "the search is short and can miss the lowest arrangement, and the barriers have no image lowering or band bending", "the k-mesh is shifted to leave out the zone's centre, so states at a band's very edge aren't sampled; a negative barrier means that the Fermi level lies in the band, and its size is rough", "VASP supplied the band edges' small steps from the k-mesh to the true extrema, and the spin–orbit shift", "SiGe is an ordered crystal, which stands for the alloy with equal parts"], "caution": "Some of these results are doubtful; see the notes after them.", "electron_barrier_eV": 0.52, "hole_barrier_eV": 0.51, "hse06_band_gap_eV": 1.03, "interface_energy_J_per_m2": 0.29, "interface_energy_with_no_reservoir_J_per_m2": 0.8, "values_are": "means over the cells", "cells_without_a_result": 0, "barrier_standard_error_eV": 0.1, "barrier_standard_error_is": "from the 0.14 eV by which such a contact's cells usually scatter", "chemical_potentials_against_the_elements_eV": {"Si": 0.01, "Ge": 0.01, "Zr": -0.65, "Os": -0.32}, "cells": [{"contact_face": "(10-10)", "contact_strains_percent": [6.7, -3.1], "area_angstrom2": 92.2, "formula": "Ge49Os37Si55Zr26", "electron_barrier_eV": 0.45, "hole_barrier_eV": 0.58, "interface_energy_J_per_m2": 0.24, "rough_electron_barriers_at_the_semiconductors_upper_and_lower_faces_from_the_field_in_its_middle_eV": [0.29, 0.61], "depth_of_the_deepest_atom_whose_bonding_differs_from_the_bulks_angstrom": 4.3, "k_mesh": [6, 2, 1], "largest_force_eV_per_angstrom": 0.099, "relaxation_settled": true, "thickest_mixed_layer_angstrom": 2.4, "contact_atoms": 63, "contact_atoms_over_3.6_angstrom_from_the_semiconductors": 34, "structure_from_the_learned_potential": {"lattice_angstrom": [[3.921, 3.921, 0.0], [-11.762, 11.762, 0.0], [-5.043, 4.218, 35.153]], "species": ["Os", "Os", "Os", "Os", "Os", "Os", "Os", "Os", "Zr", "Zr", "Zr", "Zr", "Os", "Os", "Si", "Zr", "Zr", "Zr", "Zr", "Os", "Si", "Si", "Si", "Si", "Si", "Ge", "Ge", "Si", "Ge", "Ge", "Ge", "Ge", "Ge", "Si", "Si", "Si", "Si", "Si", "Si", "Ge", "Ge", "Ge", "Ge", "Ge", "Ge", "Si", "Si", "Si", "Si", "Si", "Si", "Ge", "Ge", "Ge", "Ge", "Ge", "Ge", "Si", "Si", "Si", "Si", "Si", "Si", "Ge", "Ge", "Ge", "Ge", "Ge", "Ge", "Si", "Si", "Si", "Si", "Si", "Si", "Ge", "Ge", "Ge", "Ge", "Ge", "Ge", "Si", "Si", "Si", "Si", "Si", "Si", "Ge", "Ge", "Ge", "Ge", "Ge", "Ge", "Si", "Si", "Si", "Si", "Si", "Si", "Ge", "Ge", "Ge", "Ge", "Ge", "Ge", "Si", "Si", "Si", "Si", "Si", "Si", "Ge", "Ge", "Zr", "Ge", "Ge", "Zr", "Ge", "Ge", "Si", "Si", "Si", "Si", "Os", "Os", "Si", "Si", "Os", "Zr", "Zr", "Os", "Zr", "Zr", "Os", "Os", "Zr", "Zr", "Zr", "Zr", "Os", "Os", "Os", "Os", "Os", "Os", "Os", "Os", "Os", "Os", "Os", "Os", "Zr", "Zr", "Zr", "Zr", "Os", "Os", "Os", "Os", "Zr", "Zr", "Zr", "Zr", "Os", "Os", "Os", "Os"], "cartesian_positions_angstrom": [[-3.287, 3.519, -15.881], [-6.231, 6.5, -15.882], [-0.332, 0.585, -15.845], [-9.156, 9.432, -15.818], [-1.867, 7.902, -15.099], [-7.706, 13.812, -15.044], [-9.564, 11.957, -14.972], [-3.768, 5.991, -14.946], [-0.995, 5.07, -14.471], [1.233, 2.912, -14.451], [-4.616, 8.757, -14.448], [-6.838, 11.023, -14.415], [-1.883, 1.996, -14.097], [-7.712, 7.923, -14.068], [-2.562, 6.926, -13.049], [-5.906, 6.04, -12.986], [-3.683, 3.823, -12.925], [-9.472, 9.896, -12.911], [0.06, 0.313, -12.882], [-8.61, 13.111, -12.741], [-6.567, 8.927, -12.34], [-4.894, 10.83, -12.309], [-0.841, 3.126, -12.326], [0.882, 4.868, -12.307], [1.563, 2.661, -11.632], [-4.233, 7.939, -11.551], [-7.18, 11.601, -11.517], [-7.854, 14.069, -10.585], [-3.969, 5.514, -10.581], [0.064, 6.286, -10.449], [-0.166, 1.448, -10.295], [-7.687, 9.592, -10.234], [-3.951, 9.97, -10.224], [-1.968, 5.847, -9.196], [-5.944, 13.721, -9.171], [1.991, 2.074, -9.111], [-5.799, 5.855, -9.03], [1.873, 5.929, -8.932], [-5.834, 9.787, -8.789], [-9.776, 11.786, -7.742], [-1.991, 7.777, -7.703], [-1.935, 3.99, -7.637], [1.906, 3.942, -7.599], [-5.909, 11.841, -7.598], [-5.822, 7.767, -7.546], [-7.842, 7.846, -6.238], [-7.876, 11.774, -6.247], [-0.017, 7.842, -6.282], [-3.87, 7.825, -6.212], [0.018, 0.002, -6.289], [-0.022, 3.926, -6.211], [-7.841, 9.802, -4.852], [-7.841, 13.722, -4.852], [-3.921, 5.881, -4.852], [-3.921, 9.802, -4.852], [0.0, 1.96, -4.852], [0.0, 5.881, -4.852], [-5.881, 5.881, -3.465], [-5.881, 9.802, -3.465], [1.96, 5.881, -3.465], [-1.96, 5.881, -3.465], [-9.802, 9.802, -3.465], [1.96, 1.96, -3.465], [-5.881, 7.841, -2.079], [-5.881, 11.762, -2.079], [-1.96, 3.921, -2.079], [-1.96, 7.841, -2.079], [-9.802, 11.762, -2.079], [1.96, 3.921, -2.079], [0.0, 7.841, -0.693], [-3.921, 7.841, -0.693], [0.0, 0.0, -0.693], [0.0, 3.921, -0.693], [-3.921, 11.762, -0.693], [-7.841, 11.762, -0.693], [-3.921, 5.881, 0.693], [-3.921, 9.802, 0.693], [0.0, 1.96, 0.693], [0.0, 5.881, 0.693], [-7.841, 9.802, 0.693], [-7.841, 13.722, 0.693], [1.96, 5.881, 2.079], [-1.96, 5.881, 2.079], [-9.802, 9.802, 2.079], [1.96, 1.96, 2.079], [-5.881, 5.881, 2.079], [-5.881, 9.802, 2.079], [-1.96, 3.921, 3.465], [-1.96, 7.841, 3.465], [-9.802, 11.762, 3.465], [1.96, 3.921, 3.465], [-5.881, 7.841, 3.465], [-5.881, 11.762, 3.465], [0.0, 0.0, 4.852], [0.0, 3.921, 4.852], [-3.921, 11.762, 4.852], [-7.841, 11.762, 4.852], [0.0, 7.841, 4.852], [-3.921, 7.841, 4.852], [-0.047, 1.938, 6.264], [-0.068, 5.882, 6.262], [-7.752, 9.807, 6.159], [-7.869, 13.728, 6.221], [-3.959, 5.834, 6.32], [-3.771, 9.829, 6.219], [-9.771, 9.856, 7.471], [-5.691, 9.665, 7.55], [-1.992, 5.854, 7.709], [-9.776, 13.673, 7.666], [1.84, 5.822, 7.709], [-1.981, 9.779, 7.841], [-5.846, 11.778, 8.828], [-2.712, 7.744, 9.02], [-7.674, 9.74, 9.16], [-1.791, 3.917, 9.176], [-9.576, 11.697, 9.113], [-0.085, 1.486, 9.351], [-5.594, 7.628, 9.587], [1.699, 3.549, 9.566], [-7.376, 14.571, 10.676], [-1.358, 8.753, 10.766], [1.383, 5.873, 10.895], [-4.258, 11.556, 10.8], [-6.584, 12.335, 11.197], [-3.035, 4.251, 11.324], [-0.906, 6.34, 11.476], [-8.803, 10.143, 11.532], [2.945, 4.324, 11.805], [-0.123, 3.52, 11.893], [-3.722, 7.165, 11.903], [-2.826, 10.156, 11.976], [-6.012, 9.33, 11.992], [-9.661, 13.041, 12.013], [-1.932, 5.337, 13.367], [-7.796, 11.221, 13.332], [-6.965, 14.28, 13.492], [1.14, 6.174, 13.604], [-4.82, 12.015, 13.56], [-1.058, 8.353, 13.59], [-0.046, 1.348, 14.088], [-3.861, 9.277, 14.142], [2.038, 3.403, 14.125], [-5.895, 7.213, 14.153], [-9.31, 12.684, 14.912], [-3.44, 6.799, 14.919], [-0.439, 3.826, 14.919], [-6.361, 9.687, 14.929], [-2.92, 4.328, 15.671], [-8.851, 10.179, 15.651], [-0.91, 6.333, 15.724], [-6.824, 12.208, 15.657], [-7.733, 15.022, 16.398], [-1.858, 9.126, 16.429], [1.892, 5.404, 16.447], [-4.004, 11.272, 16.411], [0.998, 2.372, 16.467], [-4.898, 8.245, 16.504], [0.064, 7.309, 17.829], [-5.852, 13.174, 17.814], [-3.01, 6.377, 17.831], [-8.9, 12.267, 17.808], [-0.862, 4.246, 17.846], [-6.763, 10.12, 17.816], [0.042, 1.423, 18.625], [-5.863, 7.269, 18.619], [1.935, 3.322, 18.62], [-3.937, 9.188, 18.614]]}, "structure_relaxed_in_r2scan": {"lattice_angstrom": [[3.921, 3.921, 0.0], [-11.762, 11.762, 0.0], [-5.035, 4.204, 35.132]], "species": ["Os", "Os", "Os", "Os", "Os", "Os", "Os", "Os", "Zr", "Zr", "Zr", "Zr", "Os", "Os", "Si", "Zr", "Zr", "Zr", "Zr", "Os", "Si", "Si", "Si", "Si", "Si", "Ge", "Ge", "Si", "Ge", "Ge", "Ge", "Ge", "Ge", "Si", "Si", "Si", "Si", "Si", "Si", "Ge", "Ge", "Ge", "Ge", "Ge", "Ge", "Si", "Si", "Si", "Si", "Si", "Si", "Ge", "Ge", "Ge", "Ge", "Ge", "Ge", "Si", "Si", "Si", "Si", "Si", "Si", "Ge", "Ge", "Ge", "Ge", "Ge", "Ge", "Si", "Si", "Si", "Si", "Si", "Si", "Ge", "Ge", "Ge", "Ge", "Ge", "Ge", "Si", "Si", "Si", "Si", "Si", "Si", "Ge", "Ge", "Ge", "Ge", "Ge", "Ge", "Si", "Si", "Si", "Si", "Si", "Si", "Ge", "Ge", "Ge", "Ge", "Ge", "Ge", "Si", "Si", "Si", "Si", "Si", "Si", "Ge", "Ge", "Zr", "Ge", "Ge", "Zr", "Ge", "Ge", "Si", "Si", "Si", "Si", "Os", "Os", "Si", "Si", "Os", "Zr", "Zr", "Os", "Zr", "Zr", "Os", "Os", "Zr", "Zr", "Zr", "Zr", "Os", "Os", "Os", "Os", "Os", "Os", "Os", "Os", "Os", "Os", "Os", "Os", "Zr", "Zr", "Zr", "Zr", "Os", "Os", "Os", "Os", "Zr", "Zr", "Zr", "Zr", "Os", "Os", "Os", "Os"], "cartesian_positions_angstrom": [[-3.335, 3.517, -15.856], [-6.254, 6.501, -15.843], [-0.331, 0.585, -15.859], [-9.175, 9.466, -15.839], [-1.878, 7.924, -15.109], [-7.757, 13.773, -15.088], [-9.607, 11.934, -14.889], [-3.776, 5.999, -14.938], [-1.024, 5.059, -14.458], [1.22, 2.916, -14.432], [-4.636, 8.79, -14.422], [-6.855, 11.03, -14.4], [-1.906, 1.983, -14.077], [-7.736, 7.937, -14.082], [-2.583, 6.957, -13.034], [-5.901, 6.054, -13.01], [-3.706, 3.781, -12.943], [-9.452, 9.937, -12.961], [0.05, 0.35, -12.91], [-8.54, 13.23, -12.693], [-6.626, 8.987, -12.347], [-4.888, 10.845, -12.29], [-0.839, 3.158, -12.35], [0.85, 4.869, -12.27], [1.476, 2.602, -11.644], [-4.257, 8.007, -11.595], [-7.233, 11.564, -11.557], [-7.881, 14.123, -10.529], [-3.972, 5.456, -10.607], [0.058, 6.317, -10.424], [-0.094, 1.265, -10.216], [-7.663, 9.585, -10.201], [-3.948, 10.0, -10.202], [-1.977, 5.848, -9.19], [-5.934, 13.7, -9.14], [1.981, 2.042, -9.051], [-5.784, 5.86, -9.031], [1.902, 5.9, -8.951], [-5.818, 9.789, -8.757], [-9.749, 11.757, -7.7], [-1.988, 7.783, -7.693], [-1.923, 3.97, -7.65], [1.886, 3.935, -7.581], [-5.902, 11.83, -7.573], [-5.808, 7.764, -7.543], [-7.827, 7.845, -6.233], [-7.856, 11.768, -6.217], [-0.003, 7.838, -6.288], [-3.866, 7.824, -6.202], [0.009, 0.001, -6.285], [-0.03, 3.929, -6.197], [-7.841, 9.802, -4.852], [-7.841, 13.722, -4.852], [-3.921, 5.881, -4.852], [-3.921, 9.802, -4.852], [0.0, 1.96, -4.852], [0.0, 5.881, -4.852], [-5.881, 5.881, -3.465], [-5.881, 9.802, -3.465], [1.96, 5.881, -3.465], [-1.96, 5.881, -3.465], [-9.802, 9.802, -3.465], [1.96, 1.96, -3.465], [-5.881, 7.841, -2.079], [-5.881, 11.762, -2.079], [-1.96, 3.921, -2.079], [-1.96, 7.841, -2.079], [-9.802, 11.762, -2.079], [1.96, 3.921, -2.079], [0.0, 7.841, -0.693], [-3.921, 7.841, -0.693], [0.0, 0.0, -0.693], [0.0, 3.921, -0.693], [-3.921, 11.762, -0.693], [-7.841, 11.762, -0.693], [-3.921, 5.881, 0.693], [-3.921, 9.802, 0.693], [0.0, 1.96, 0.693], [0.0, 5.881, 0.693], [-7.841, 9.802, 0.693], [-7.841, 13.722, 0.693], [1.96, 5.881, 2.079], [-1.96, 5.881, 2.079], [-9.802, 9.802, 2.079], [1.96, 1.96, 2.079], [-5.881, 5.881, 2.079], [-5.881, 9.802, 2.079], [-1.96, 3.921, 3.465], [-1.96, 7.841, 3.465], [-9.802, 11.762, 3.465], [1.96, 3.921, 3.465], [-5.881, 7.841, 3.465], [-5.881, 11.762, 3.465], [0.0, 0.0, 4.852], [0.0, 3.921, 4.852], [-3.921, 11.762, 4.852], [-7.841, 11.762, 4.852], [0.0, 7.841, 4.852], [-3.921, 7.841, 4.852], [-0.024, 1.942, 6.266], [-0.068, 5.879, 6.271], [-7.75, 9.815, 6.16], [-7.84, 13.73, 6.216], [-3.96, 5.828, 6.319], [-3.748, 9.83, 6.212], [-9.759, 9.887, 7.479], [-5.688, 9.715, 7.506], [-1.996, 5.807, 7.718], [-9.737, 13.695, 7.65], [1.838, 5.784, 7.72], [-1.979, 9.74, 7.859], [-5.852, 11.791, 8.804], [-2.788, 7.691, 9.008], [-7.648, 9.712, 9.121], [-1.772, 3.872, 9.184], [-9.526, 11.717, 9.139], [-0.038, 1.448, 9.326], [-5.608, 7.565, 9.641], [1.689, 3.574, 9.538], [-7.362, 14.55, 10.672], [-1.411, 8.764, 10.716], [1.317, 5.836, 10.849], [-4.273, 11.529, 10.75], [-6.593, 12.322, 11.149], [-3.119, 4.204, 11.282], [-0.915, 6.334, 11.491], [-8.802, 10.126, 11.475], [2.947, 4.342, 11.731], [-0.155, 3.58, 11.74], [-3.74, 7.125, 11.894], [-2.834, 10.178, 11.954], [-6.04, 9.365, 11.995], [-9.662, 13.04, 11.996], [-1.993, 5.297, 13.324], [-7.797, 11.244, 13.273], [-6.96, 14.296, 13.479], [1.17, 6.158, 13.577], [-4.814, 12.028, 13.54], [-1.084, 8.343, 13.545], [-0.001, 1.386, 14.005], [-3.885, 9.287, 14.107], [2.032, 3.414, 14.084], [-5.891, 7.22, 14.15], [-9.323, 12.664, 14.949], [-3.452, 6.812, 14.888], [-0.428, 3.841, 14.908], [-6.395, 9.664, 14.904], [-2.921, 4.349, 15.63], [-8.841, 10.195, 15.623], [-0.905, 6.349, 15.668], [-6.817, 12.218, 15.608], [-7.757, 15.007, 16.416], [-1.887, 9.119, 16.405], [1.904, 5.398, 16.42], [-4.034, 11.27, 16.436], [0.992, 2.36, 16.426], [-4.914, 8.261, 16.498], [0.08, 7.325, 17.815], [-5.859, 13.182, 17.817], [-3.037, 6.377, 17.79], [-8.916, 12.265, 17.78], [-0.839, 4.241, 17.789], [-6.767, 10.106, 17.769], [0.055, 1.429, 18.629], [-5.86, 7.293, 18.652], [1.934, 3.347, 18.622], [-3.903, 9.201, 18.632]]}}, {"contact_face": "(0001)", "contact_strains_percent": [6.7, 2.6], "area_angstrom2": 76.9, "formula": "Ge43Os51Si43Zr34", "electron_barrier_eV": 0.59, "hole_barrier_eV": 0.44, "interface_energy_J_per_m2": 0.34, "rough_electron_barriers_at_the_semiconductors_upper_and_lower_faces_from_the_field_in_its_middle_eV": [0.66, 0.53], "k_mesh": [6, 2, 1], "largest_force_eV_per_angstrom": 0.078, "relaxation_settled": true, "thickest_mixed_layer_angstrom": 1.2, "contact_atoms": 85, "contact_atoms_over_3.6_angstrom_from_the_semiconductors": 63, "structure_from_the_learned_potential": {"lattice_angstrom": [[3.921, 3.921, 0.0], [-11.762, 7.841, 0.0], [-3.457, 5.433, 42.724]], "species": ["Os", "Os", "Os", "Os", "Os", "Os", "Os", "Os", "Os", "Zr", "Zr", "Zr", "Os", "Os", "Os", "Zr", "Zr", "Zr", "Si", "Ge", "Ge", "Si", "Si", "Ge", "Ge", "Zr", "Zr", "Ge", "Si", "Si", "Si", "Si", "Si", "Ge", "Ge", "Ge", "Ge", "Ge", "Si", "Si", "Si", "Si", "Si", "Ge", "Ge", "Ge", "Ge", "Ge", "Si", "Si", "Si", "Si", "Si", "Ge", "Ge", "Ge", "Ge", "Ge", "Si", "Si", "Si", "Si", "Si", "Ge", "Ge", "Ge", "Ge", "Ge", "Si", "Si", "Si", "Si", "Si", "Ge", "Ge", "Ge", "Ge", "Ge", "Si", "Si", "Si", "Si", "Si", "Ge", "Ge", "Ge", "Ge", "Ge", "Si", "Si", "Si", "Si", "Si", "Ge", "Ge", "Ge", "Ge", "Ge", "Si", "Zr", "Zr", "Ge", "Ge", "Si", "Si", "Si", "Si", "Ge", "Zr", "Zr", "Zr", "Os", "Os", "Os", "Zr", "Zr", "Zr", "Os", "Os", "Os", "Os", "Os", "Os", "Os", "Os", "Os", "Zr", "Zr", "Zr", "Os", "Os", "Os", "Zr", "Zr", "Zr", "Os", "Os", "Os", "Os", "Os", "Os", "Os", "Os", "Os", "Zr", "Zr", "Zr", "Os", "Os", "Os", "Zr", "Zr", "Zr", "Os", "Os", "Os", "Os", "Os", "Os", "Os", "Os", "Os", "Zr", "Zr", "Zr", "Os", "Os", "Os", "Zr", "Zr", "Zr"], "cartesian_positions_angstrom": [[1.117, 4.541, -15.12], [-3.458, 3.104, -15.121], [-4.156, 5.851, -15.12], [-1.402, 5.148, -15.119], [-0.073, -0.054, -15.097], [1.792, 1.795, -15.08], [-6.644, 6.469, -15.056], [-4.775, 8.338, -15.042], [-9.349, 7.157, -15.038], [-2.151, 7.724, -13.652], [-0.804, 2.553, -13.631], [-7.309, 9.111, -13.565], [2.221, 3.316, -12.978], [-2.942, 4.696, -13.007], [-8.27, 5.963, -12.945], [0.103, 5.521, -12.639], [-5.274, 6.791, -12.548], [-10.362, 8.192, -12.512], [-2.558, 6.284, -11.297], [-1.066, 1.127, -11.223], [-4.563, 4.05, -11.234], [-8.284, 10.26, -11.118], [0.723, 2.885, -11.156], [-7.82, 7.736, -11.127], [-3.664, 8.468, -11.018], [-1.859, 3.689, -10.625], [-5.854, 9.896, -10.132], [0.064, 5.639, -9.868], [-5.9, 7.29, -9.684], [-5.836, 5.052, -9.504], [-9.77, 9.85, -9.253], [-2.101, 5.819, -8.891], [-1.712, 1.709, -8.843], [2.048, 3.714, -7.528], [-9.793, 7.704, -7.876], [-1.944, 3.795, -7.552], [-5.949, 3.826, -7.491], [-5.943, 8.494, -7.59], [0.132, -0.02, -6.26], [-4.042, 7.875, -6.246], [-7.906, 7.873, -6.328], [0.048, 3.916, -6.224], [-3.929, 3.893, -6.22], [0.0, 1.96, -4.852], [-7.841, 5.881, -4.852], [-7.841, 9.802, -4.852], [0.0, 5.881, -4.852], [-3.921, 5.881, -4.852], [-5.881, 9.802, -3.465], [-1.96, 5.881, -3.465], [-5.881, 5.881, -3.465], [1.96, 1.96, -3.465], [-1.96, 1.96, -3.465], [-9.802, 7.841, -2.079], [-5.881, 3.921, -2.079], [-5.881, 7.841, -2.079], [1.96, 3.921, -2.079], [-1.96, 3.921, -2.079], [-3.921, 7.841, -0.693], [0.0, 3.921, -0.693], [-3.921, 3.921, -0.693], [-7.841, 7.841, -0.693], [0.0, 0.0, -0.693], [-7.841, 5.881, 0.693], [0.0, 5.881, 0.693], [-3.921, 5.881, 0.693], [-7.841, 9.802, 0.693], [0.0, 1.96, 0.693], [-1.96, 5.881, 2.079], [1.96, 1.96, 2.079], [-1.96, 1.96, 2.079], [-5.881, 5.881, 2.079], [-5.881, 9.802, 2.079], [-5.881, 3.921, 3.465], [1.96, 3.921, 3.465], [-1.96, 3.921, 3.465], [-5.881, 7.841, 3.465], [-9.802, 7.841, 3.465], [0.0, 3.921, 4.852], [-7.841, 7.841, 4.852], [0.0, 0.0, 4.852], [-3.921, 3.921, 4.852], [-3.921, 7.841, 4.852], [-0.037, 5.886, 6.158], [-7.887, 9.754, 6.322], [0.035, 1.954, 6.158], [-3.996, 5.906, 6.272], [-7.865, 5.903, 6.35], [-1.96, 1.834, 7.428], [-1.971, 5.901, 7.548], [1.858, 1.953, 7.718], [-5.936, 9.806, 7.804], [-5.886, 5.931, 7.836], [-1.45, 3.804, 8.506], [-10.765, 7.918, 9.008], [2.292, 3.962, 8.979], [-5.535, 3.831, 9.051], [-5.724, 7.846, 9.409], [-3.319, 3.43, 9.982], [-9.037, 6.431, 10.618], [-0.785, 4.726, 10.86], [-0.33, 2.015, 11.357], [-6.562, 5.894, 11.408], [-7.184, 8.453, 11.41], [-7.55, 11.296, 11.472], [-1.816, 7.211, 11.45], [1.844, 4.128, 11.451], [-3.465, 5.356, 11.484], [-4.466, 7.832, 12.633], [-9.534, 9.293, 12.718], [-2.893, 2.743, 12.724], [-6.454, 10.075, 13.149], [0.183, 3.689, 13.225], [-5.221, 4.821, 13.24], [-7.429, 7.005, 13.814], [-2.016, 5.753, 13.871], [-0.725, 0.568, 13.884], [-5.324, 8.931, 15.251], [-9.936, 7.747, 15.269], [-1.46, 3.157, 15.293], [-4.67, 6.476, 15.286], [-8.051, 9.609, 15.311], [-6.756, 4.397, 15.317], [-3.97, 3.74, 15.323], [0.605, 5.195, 15.341], [1.27, 2.419, 15.355], [-7.331, 7.038, 16.818], [-2.091, 5.746, 16.856], [-0.771, 0.531, 16.857], [-6.45, 10.104, 17.351], [-5.175, 4.863, 17.363], [0.096, 3.591, 17.383], [-9.499, 9.244, 17.898], [-4.306, 7.926, 17.896], [-2.964, 2.724, 17.922], [-8.77, 6.66, 19.406], [-3.541, 5.367, 19.423], [1.69, 4.056, 19.434], [-6.929, 8.516, 19.408], [-1.693, 7.216, 19.42], [-0.385, 1.987, 19.43], [-6.292, 6.042, 19.41], [-1.06, 4.743, 19.436], [-7.594, 11.272, 19.411], [-9.501, 9.249, 20.933], [-4.271, 7.94, 20.931], [-2.967, 2.71, 20.951], [-6.446, 10.102, 21.46], [-5.136, 4.878, 21.47], [0.085, 3.57, 21.485], [-7.307, 7.052, 21.99], [-2.08, 5.74, 22.012], [-0.771, 0.516, 22.013], [-9.893, 7.793, 23.512], [-4.666, 6.48, 23.52], [0.563, 5.176, 23.543], [-8.045, 9.635, 23.515], [-6.737, 4.401, 23.52], [-1.508, 3.1, 23.543], [1.24, 2.428, 23.539], [-5.289, 8.959, 23.51], [-3.986, 3.728, 23.532], [-7.302, 7.057, 25.018], [-2.092, 5.724, 25.043], [-0.787, 0.511, 25.046], [-6.456, 10.122, 25.551], [-5.139, 4.865, 25.567], [0.058, 3.56, 25.592], [-9.51, 9.243, 26.097], [-4.264, 7.943, 26.095], [-2.978, 2.689, 26.137]]}, "structure_relaxed_in_r2scan": {"lattice_angstrom": [[3.921, 3.921, 0.0], [-11.762, 7.841, 0.0], [-3.448, 5.464, 42.66]], "species": ["Os", "Os", "Os", "Os", "Os", "Os", "Os", "Os", "Os", "Zr", "Zr", "Zr", "Os", "Os", "Os", "Zr", "Zr", "Zr", "Si", "Ge", "Ge", "Si", "Si", "Ge", "Ge", "Zr", "Zr", "Ge", "Si", "Si", "Si", "Si", "Si", "Ge", "Ge", "Ge", "Ge", "Ge", "Si", "Si", "Si", "Si", "Si", "Ge", "Ge", "Ge", "Ge", "Ge", "Si", "Si", "Si", "Si", "Si", "Ge", "Ge", "Ge", "Ge", "Ge", "Si", "Si", "Si", "Si", "Si", "Ge", "Ge", "Ge", "Ge", "Ge", "Si", "Si", "Si", "Si", "Si", "Ge", "Ge", "Ge", "Ge", "Ge", "Si", "Si", "Si", "Si", "Si", "Ge", "Ge", "Ge", "Ge", "Ge", "Si", "Si", "Si", "Si", "Si", "Ge", "Ge", "Ge", "Ge", "Ge", "Si", "Zr", "Zr", "Ge", "Ge", "Si", "Si", "Si", "Si", "Ge", "Zr", "Zr", "Zr", "Os", "Os", "Os", "Zr", "Zr", "Zr", "Os", "Os", "Os", "Os", "Os", "Os", "Os", "Os", "Os", "Zr", "Zr", "Zr", "Os", "Os", "Os", "Zr", "Zr", "Zr", "Os", "Os", "Os", "Os", "Os", "Os", "Os", "Os", "Os", "Zr", "Zr", "Zr", "Os", "Os", "Os", "Zr", "Zr", "Zr", "Os", "Os", "Os", "Os", "Os", "Os", "Os", "Os", "Os", "Zr", "Zr", "Zr", "Os", "Os", "Os", "Zr", "Zr", "Zr"], "cartesian_positions_angstrom": [[1.104, 4.527, -15.097], [-3.422, 3.104, -15.068], [-4.18, 5.827, -15.078], [-1.434, 5.091, -15.073], [-0.105, -0.108, -15.082], [1.789, 1.792, -15.044], [-6.669, 6.434, -15.008], [-4.755, 8.331, -14.99], [-9.375, 7.136, -14.993], [-2.115, 7.696, -13.625], [-0.816, 2.515, -13.569], [-7.296, 9.115, -13.512], [2.215, 3.298, -12.942], [-2.933, 4.702, -12.959], [-8.264, 5.98, -12.909], [0.127, 5.442, -12.624], [-5.306, 6.783, -12.508], [-10.353, 8.195, -12.51], [-2.609, 6.262, -11.24], [-1.002, 1.091, -11.183], [-4.576, 4.0, -11.217], [-8.269, 10.285, -11.058], [0.736, 2.892, -11.111], [-7.838, 7.728, -11.068], [-3.684, 8.466, -11.007], [-1.856, 3.656, -10.616], [-5.842, 9.912, -10.05], [0.063, 5.643, -9.89], [-5.869, 7.305, -9.694], [-5.834, 5.076, -9.513], [-9.775, 9.931, -9.184], [-2.055, 5.837, -8.885], [-1.76, 1.702, -8.802], [2.048, 3.738, -7.467], [-9.8, 7.798, -7.916], [-1.945, 3.809, -7.57], [-5.944, 3.849, -7.499], [-5.932, 8.46, -7.578], [0.154, -0.006, -6.251], [-4.032, 7.866, -6.241], [-7.908, 7.872, -6.333], [0.029, 3.922, -6.209], [-3.928, 3.89, -6.221], [0.0, 1.96, -4.852], [-7.841, 5.881, -4.852], [-7.841, 9.802, -4.852], [0.0, 5.881, -4.852], [-3.921, 5.881, -4.852], [-5.881, 9.802, -3.465], [-1.96, 5.881, -3.465], [-5.881, 5.881, -3.465], [1.96, 1.96, -3.465], [-1.96, 1.96, -3.465], [-9.802, 7.841, -2.079], [-5.881, 3.921, -2.079], [-5.881, 7.841, -2.079], [1.96, 3.921, -2.079], [-1.96, 3.921, -2.079], [-3.921, 7.841, -0.693], [0.0, 3.921, -0.693], [-3.921, 3.921, -0.693], [-7.841, 7.841, -0.693], [0.0, 0.0, -0.693], [-7.841, 5.881, 0.693], [0.0, 5.881, 0.693], [-3.921, 5.881, 0.693], [-7.841, 9.802, 0.693], [0.0, 1.96, 0.693], [-1.96, 5.881, 2.079], [1.96, 1.96, 2.079], [-1.96, 1.96, 2.079], [-5.881, 5.881, 2.079], [-5.881, 9.802, 2.079], [-5.881, 3.921, 3.465], [1.96, 3.921, 3.465], [-1.96, 3.921, 3.465], [-5.881, 7.841, 3.465], [-9.802, 7.841, 3.465], [0.0, 3.921, 4.852], [-7.841, 7.841, 4.852], [0.0, 0.0, 4.852], [-3.921, 3.921, 4.852], [-3.921, 7.841, 4.852], [-0.048, 5.893, 6.158], [-7.881, 9.74, 6.354], [0.028, 1.943, 6.156], [-3.99, 5.907, 6.256], [-7.861, 5.897, 6.348], [-1.972, 1.862, 7.418], [-1.976, 5.891, 7.541], [1.826, 1.897, 7.738], [-5.911, 9.756, 7.834], [-5.865, 5.935, 7.812], [-1.412, 3.817, 8.519], [-10.88, 7.848, 9.002], [2.179, 3.945, 8.948], [-5.498, 3.827, 9.052], [-5.623, 7.776, 9.489], [-3.284, 3.451, 9.998], [-9.055, 6.42, 10.605], [-0.791, 4.791, 10.845], [-0.367, 2.087, 11.414], [-6.559, 5.922, 11.405], [-7.229, 8.498, 11.372], [-7.526, 11.417, 11.48], [-1.85, 7.253, 11.458], [1.862, 4.181, 11.432], [-3.46, 5.36, 11.491], [-4.535, 7.83, 12.521], [-9.505, 9.373, 12.743], [-2.897, 2.782, 12.723], [-6.453, 10.101, 13.117], [0.24, 3.761, 13.208], [-5.196, 4.843, 13.24], [-7.449, 7.0, 13.795], [-2.063, 5.771, 13.862], [-0.71, 0.637, 13.906], [-5.327, 8.94, 15.2], [-9.956, 7.756, 15.242], [-1.433, 3.218, 15.267], [-4.642, 6.512, 15.263], [-8.022, 9.653, 15.279], [-6.735, 4.454, 15.308], [-3.994, 3.741, 15.322], [0.591, 5.228, 15.326], [1.26, 2.425, 15.329], [-7.338, 7.08, 16.783], [-2.093, 5.754, 16.838], [-0.81, 0.531, 16.847], [-6.459, 10.128, 17.324], [-5.193, 4.886, 17.347], [0.069, 3.591, 17.366], [-9.512, 9.267, 17.873], [-4.302, 7.956, 17.864], [-2.978, 2.745, 17.91], [-8.782, 6.658, 19.372], [-3.53, 5.391, 19.398], [1.698, 4.079, 19.418], [-6.915, 8.53, 19.377], [-1.679, 7.239, 19.398], [-0.367, 2.01, 19.409], [-6.298, 6.061, 19.393], [-1.062, 4.755, 19.424], [-7.602, 11.286, 19.392], [-9.504, 9.249, 20.916], [-4.259, 7.956, 20.909], [-2.964, 2.723, 20.941], [-6.428, 10.116, 21.435], [-5.121, 4.902, 21.443], [0.082, 3.569, 21.464], [-7.304, 7.062, 21.958], [-2.07, 5.748, 21.989], [-0.782, 0.526, 21.995], [-9.89, 7.8, 23.488], [-4.666, 6.483, 23.499], [0.557, 5.18, 23.533], [-8.04, 9.652, 23.483], [-6.74, 4.406, 23.485], [-1.492, 3.12, 23.534], [1.244, 2.431, 23.525], [-5.288, 8.961, 23.486], [-3.977, 3.728, 23.499], [-7.296, 7.073, 24.991], [-2.088, 5.729, 25.028], [-0.781, 0.504, 25.036], [-6.444, 10.122, 25.522], [-5.122, 4.884, 25.528], [0.076, 3.562, 25.578], [-9.511, 9.229, 26.081], [-4.241, 7.964, 26.08], [-2.973, 2.686, 26.13]]}}], "notes_on_the_results": {"notes": ["in 1 of its 2 cells the two crystals have mixed, so the interface isn't abrupt: the barrier there is that of the mixed layer found, and not of the contact's own crystal and face, and the interface energy includes the heat of that reaction, as far as this thin cell and short search let it go", "the search could add or remove atoms at the chemical potentials given, as if from a reservoir, and the interface energy includes what that gained; had the two crystals been their only source, with pure elements left over, the same cells would give 0.80 J/m², or less if those elements reacted in turn"]}, "run_times": ["structure search with the learned potential PET-MAD, 2 runs (167 to 171 atoms): 817 to 1,221 s each on 16 vCPUs (AMD EPYC).", "r²SCAN relaxation in our DFT code, 2 runs (167 to 171 atoms): 341 to 567 s each on 16 vCPUs (AMD EPYC, Intel Xeon).", "r²SCAN single point in our DFT code (167 atoms): 1,170 s on 16 vCPUs (AMD EPYC).", "r²SCAN single point in our DFT code (171 atoms): 115 s on 60 vCPUs (AMD EPYC)."]}